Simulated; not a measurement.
{"formula": "Ca3Mg2Pd4", "space_group": "C2/m", "property": "relaxed structure and formation energy", "method": {"name": "r²SCAN", "program": "dft", "known_error": "On alloys and other crystals with few anions or none in our tests, it missed measured formation enthalpies by 0.05 eV per atom and volumes by 1.5% on average. Its competing phases and elements may have used any of our builds. Put on one zero, their energies agreed within 0.13 meV per atom in nine of ten, but about one magnetic run in fifty ended in another state."}, "notes": ["A learned potential took the relaxation's first steps, and DFT finished it. No distortion of lower symmetry was looked for, except any that an order of spins or orbitals brings, so the crystal may be unstable against one.", "The hull is built from a list of measured and predicted phases of these elements, in the same method. Most of those were relaxed by a learned potential and then loosely by DFT, which in a few left the potential's cell as it was.", "In our tests the cohesive energies of 22 transition metals missed by 0.4 eV per atom on average, and a compound carries its elements' errors in proportion.", "The states at the Fermi level are averaged over about 0.1 eV.", "A label such as Ca1 counts that element's sites, in the structure's order.", "The formation energy is relative to fcc Ca, hcp Mg and fcc Pd (ferromagnetic in r²SCAN, unlike the real metal; the moments lower that metal by about 10 meV per Pd atom).", "Our list of phases has no other structure of this formula, so none was compared."], "structure": {"cell": {"a": 10.393, "b": 4.392, "c": 8.818, "beta": 97.94}, "sites": [["Ca", "2a", 0, 0, 0], ["Ca", "4i", 0.3749, 0, 0.6145], ["Mg", "4i", 0.3213, 0, 0.2148], ["Pd", "4i", 0.0881, 0, 0.631], ["Pd", "4i", 0.2771, 0, 0.9093]], "relaxed_in": "r²SCAN", "before_relaxation": {"source": "a calculated one from the Alexandria database", "space_group": "C2/m", "cell": {"a": 10.399, "b": 4.428, "c": 8.888, "beta": 97.75}, "sites": [["Ca", "2a", 0, 0, 0], ["Ca", "4i", 0.3747, 0, 0.6131], ["Mg", "4i", 0.3208, 0, 0.2146], ["Pd", "4i", 0.0878, 0, 0.6321], ["Pd", "4i", 0.2797, 0, 0.909]]}}, "values": {"formation_energy_eV_per_atom": -0.632, "energy_above_hull_meV_per_atom": 44, "cohesive_energy_eV_per_atom": 3.53, "band_gap_eV": 0.0, "states_at_fermi_level_per_eV_per_atom": 0.42, "unenhanced_sommerfeld_coefficient_mJ_per_K2_per_mol_of_atoms": 0.99, "density_g_per_cm3": 4.95, "volume_Å3_per_atom": 22.15, "magnetic_order": "none", "dimensions_of_bonding": 3, "is_polar": false, "nearest_neighbours_Å": {"Mg–Pd": 2.6, "Ca–Pd": 2.92}, "neighbours": {"Ca1": "8 Pd (2 at 3.09, 4 at 3.21 and 2 at 3.50 Å) and 6 Mg (4 at 3.58 and 2 at 3.60 Å)", "Ca2": "6 Pd at 2.92 to 3.14 Å, 4 Mg (1 at 3.30, 2 at 3.48 and 1 at 3.49 Å) and 3 Ca (1 at 3.51 and 2 at 3.77 Å)", "Mg": "5 Pd (2 at 2.60, 1 at 2.67 and 2 at 2.68 Å) and 7 Ca at 3.30 to 3.60 Å [distorted icosahedron]", "Pd1": "2 Mg at 2.68 Å, 2 Pd at 2.74 and 2.92 Å and 6 Ca at 3.00 to 3.50 Å", "Pd2": "3 Mg (2 at 2.60 and 1 at 2.67 Å), 3 Pd (2 at 2.82 and 1 at 2.92 Å) and 4 Ca (1 at 2.92, 1 at 3.09 and 2 at 3.21 Å)"}, "lowest_mixture_of_other_formulas": [{"formula": "Ca3MgPd3", "space_group": "Cmcm", "share_of_atoms": 0.778, "formation_energy_eV_per_atom": -0.665, "structure_is_from": "Alexandria"}, {"formula": "MgPd", "space_group": "Pm-3m", "share_of_atoms": 0.222, "formation_energy_eV_per_atom": -0.717, "structure_is_from": "the Materials Project"}], "energy_above_that_mixture_meV_per_atom": 44}, "notes_on_the_results": {"notes": ["No lower state came from starting with parallel spins."]}, "run_times": {"relaxation_and_ground_state": ["The learned potential PET-MAD, first guess at the structure, which DFT may not use (9 atoms): 10 s on 4 vCPUs (AMD EPYC).", "r²SCAN single point, 2 runs (9 atoms): 11 s (48 k-points, spin-polarised) and 11 s (180 k-points, light settings) on 4 vCPUs (AMD EPYC).", "r²SCAN single point, 3 runs (9 atoms): from 8 s to 12 s (both of those: 180 k-points, spin-polarised, light settings) on 16 vCPUs (AMD EPYC), summing to 30 s.", "r²SCAN relaxation, 2 runs (9 atoms): 13 s (200 k-points, 5 steps) and 16 s (480 k-points, 4 steps) on 16 vCPUs (AMD EPYC).", "r²SCAN single point with band energies (9 atoms, 243 k-points, bands at 347 k-points): 9 s on 16 vCPUs (AMD EPYC).", "Together these used 20 vCPU-minutes."]}}